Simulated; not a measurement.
{"formula": "Mg8RhZn2", "space_group": "C2/m", "property": "relaxed structure and formation energy", "method": {"name": "r²SCAN", "program": "dft", "known_error": "On alloys and other crystals with few anions or none in our tests, it missed measured formation enthalpies by 0.05 eV per atom and volumes by 1.5% on average. Its competing phases and elements may have used any of our builds. Put on one zero, their energies agreed within 0.13 meV per atom in nine of ten, but about one magnetic run in fifty ended in another state."}, "notes": ["A learned potential took the relaxation's first steps, and DFT finished it. No distortion of lower symmetry was looked for, except any that an order of spins or orbitals brings, so the crystal may be unstable against one.", "The hull is built from a list of measured and predicted phases of these elements, in the same method. Most of those were relaxed by a learned potential and then loosely by DFT, which in a few left the potential's cell as it was.", "In our tests the cohesive energies of 22 transition metals missed by 0.4 eV per atom on average, and a compound carries its elements' errors in proportion.", "The states at the Fermi level are averaged over about 0.1 eV.", "A label such as Mg1 counts that element's sites, in the structure's order.", "The formation energy is relative to hcp Mg, fcc Rh and hcp Zn.", "Our list of phases has no other structure of this formula, so none was compared."], "structure": {"cell": {"a": 15.102, "b": 4.576, "c": 6.639, "beta": 113.35}, "sites": [["Mg", "4i", 0.1051, 0, 0.4295], ["Mg", "4i", 0.1608, 0, 0.9245], ["Mg", "4i", 0.3198, 0, 0.7565], ["Mg", "4i", 0.4793, 0, 0.2164], ["Rh", "2a", 0, 0, 0], ["Zn", "4i", 0.3153, 0, 0.3269]], "relaxed_in": "r²SCAN", "before_relaxation": {"source": "a calculated one from the Alexandria database", "space_group": "C2/m", "cell": {"a": 15.241, "b": 4.612, "c": 6.692, "beta": 113.51}, "sites": [["Mg", "4i", 0.1038, 0, 0.4288], ["Mg", "4i", 0.1601, 0, 0.9234], ["Mg", "4i", 0.3193, 0, 0.7555], ["Mg", "4i", 0.4798, 0, 0.2154], ["Rh", "2a", 0, 0, 0], ["Zn", "4i", 0.3164, 0, 0.3267]]}}, "values": {"formation_energy_eV_per_atom": -0.146, "energy_above_hull_meV_per_atom": 50, "cohesive_energy_eV_per_atom": 2.15, "band_gap_eV": 0.0, "states_at_fermi_level_per_eV_per_atom": 0.36, "unenhanced_sommerfeld_coefficient_mJ_per_K2_per_mol_of_atoms": 0.84, "density_g_per_cm3": 3.38, "volume_Å3_per_atom": 19.14, "magnetic_order": "none", "dimensions_of_bonding": 3, "is_polar": false, "nearest_neighbours_Å": {"Mg–Rh": 2.66, "Mg–Zn": 2.76}, "neighbours": {"Mg1": "1 Rh at 2.66 Å, 3 Zn (2 at 2.78 and 1 at 3.50 Å) and 6 Mg at 2.95 to 3.11 Å", "Mg2": "1 Rh at 2.67 Å, 3 Zn (1 at 2.76 and 2 at 2.94 Å) and 8 Mg at 3.00 to 3.37 Å", "Mg3": "3 Zn (1 at 2.83 and 2 at 2.97 Å) and 8 Mg at 2.97 to 3.11 Å", "Mg4": "2 Rh at 2.78 Å, 2 Zn at 2.85 and 3.37 Å and 8 Mg (7 at 2.95 to 3.17 and 1 at 3.56 Å)", "Rh": "8 Mg (2 at 2.66, 2 at 2.67 and 4 at 2.78 Å) [distorted cube]", "Zn": "11 Mg (9 at 2.76 to 2.97 and 2 at 3.37 to 3.50 Å)"}, "lowest_mixture_of_other_formulas": [{"formula": "Mg44Rh7", "space_group": "F-43m", "share_of_atoms": 0.662, "formation_energy_eV_per_atom": -0.228, "structure_is_from": "the Materials Project"}, {"formula": "MgZn2", "space_group": "P6_3/mmc", "share_of_atoms": 0.273, "formation_energy_eV_per_atom": -0.165, "structure_is_from": "the Materials Project"}, {"formula": "Mg", "share_of_atoms": 0.065}], "energy_above_that_mixture_meV_per_atom": 50}, "notes_on_the_results": {"notes": ["No moments survive from a start with parallel spins."]}, "run_times": {"relaxation_and_ground_state": ["The learned potential PET-MAD, first guess at the structure, which DFT may not use (11 atoms): 12 s on 4 vCPUs (AMD EPYC).", "r²SCAN single point, 2 runs (11 atoms): 13 s (160 k-points, light settings) and 16 s (48 k-points, spin-polarised) on 4 vCPUs (AMD EPYC).", "r²SCAN single point, 2 runs (11 atoms): 8 s (432 k-points) and 8 s (160 k-points, spin-polarised, light settings) on 16 vCPUs (AMD EPYC).", "r²SCAN relaxation, 2 runs (11 atoms, 5 steps): 12 s (192 k-points) and 17 s (432 k-points) on 16 vCPUs (AMD EPYC).", "r²SCAN single point with band energies (11 atoms, 243 k-points, bands at 282 k-points): 12 s on 16 vCPUs (AMD EPYC).", "Together these used 18 vCPU-minutes."]}}